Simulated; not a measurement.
{"formula": "Rb2ZnI4", "space_group": "P2_1/m", "property": "surface energy and band edges", "of": {"face": "(0 1 0)", "termination": "I, with Rb2ZnI2 at 2.07 Å beneath it as cut"}, "method": {"name": "r²SCAN+rVV10 on a slab, with HSE06 for the band edges that are marked so", "program": "dft", "known_error": "In our tests on ten faces, ionisation energies were on average 0.4 eV off in HSE06 and 0.8 in r²SCAN, and up to 1.1 and 1.7 too low (MgO), and seven faces' affinities 0.3 and 0.4 eV off on average, and up to 0.9 and 1.2; the surface energy is untested."}, "notes": ["The cut isn't flat, but goes round some atoms.", "The cut breaks 10.9 Rb–I (3.69 to 4.23 Å) bonds per nm², for the two new faces together.", "The slab is bare and stoichiometric. A learned potential (PET-OMat) chose its cut and starting positions, from which r²SCAN+rVV10 relaxed it, with its middle held. A reconstruction may have been missed.", "The remaining notes are on the crystal's structure and ground state.", "The gap of a halide in r²SCAN+rVV10 is typically 25 to 35% too narrow, by our tests.", "With spin–orbit coupling a gap in r²SCAN+rVV10 is usually too narrow, so it needn't be nearer the real one than the gap without."], "structure": {"cell": {"a": 7.567, "b": 8.058, "c": 10.287, "beta": 109.81}, "sites": [["Rb", "2e", 0.1942, 0.25, 0.0376], ["Rb", "2e", 0.2967, 0.25, 0.5869], ["Zn", "2e", 0.8037, 0.25, 0.2163], ["I", "2e", 0.5798, 0.25, 0.3596], ["I", "2e", 0.6308, 0.25, 0.9472], ["I", "4f", 0.0256, 0.5066, 0.2799]], "relaxed_in": "r²SCAN+rVV10", "starting_structure": "a calculated one from the Materials Project", "slab": {"atoms": 42, "thickness_A": 24.2, "surface_cell": {"a": 7.57, "b": 10.29, "gamma": 70.2}}}, "values": {"surface_energy_J_per_m2": 0.16, "ionisation_energy_eV": 6.24, "electron_affinity_eV": 2.65, "ionisation_energy_hse06_eV": 6.61, "electron_affinity_hse06_eV": 2.45, "gap_at_face_eV": 3.59, "tensile_surface_stress_averaged_over_directions_N_per_m": -0.1, "outer_atoms_move_out_from_slab_middle_A": {"I": -0.04}}, "ground_state": {"method": "r²SCAN+rVV10", "program": "dft", "energy_above_hull_meV_per_atom": 0, "magnetic_order": "none"}, "notes_on_the_results": {"notes": ["The values leave out spin–orbit coupling, which takes the crystal's gap from 3.59 to 3.37 eV, and can move both band edges."]}, "run_times": {"this_property": ["The learned potential PET-OMat, first guess at the structure, which DFT may not use (14 atoms): 11 s on 4 vCPUs (Intel Xeon).", "The learned potential PET-OMat, screening and relaxations of candidate slabs, 3 runs (at most 128 atoms): from 76 s (1 face) to 6.8 min (14 faces) on 16 vCPUs, summing to 9.4 min.", "r²SCAN+rVV10 relaxation in a fixed cell, 8 runs (6 k-points, cell with vacuum): from 23 s (42 atoms, 4 steps) to 67 s (42 atoms, 7 steps) on 16 vCPUs (AMD EPYC), summing to 5.1 min.", "r²SCAN+rVV10 single point, 9 runs (cell with vacuum): from 7 s (28 atoms, 4 k-points) to 34 s (42 atoms, 6 k-points) on 16 vCPUs (AMD EPYC), summing to 3.2 min.", "r²SCAN+rVV10 single point, 6 runs: from 12 s (14 atoms, 3×3×3 k-mesh) to 36 s (28 atoms, 4 k-points, cell with vacuum) on 4 vCPUs (AMD EPYC), summing to 2.1 min.", "r²SCAN+rVV10 single point with band energies, 4 runs (42 atoms, cell with vacuum): from 50 s to 84 s (both of those: 6 k-points, bands at 17 k-points) on 16 vCPUs (AMD EPYC), summing to 4.2 min.", "r²SCAN+rVV10 single point with band energies, 2 runs (14 atoms, bands at 1 k-point): 10 s (12 k-points) and 11 s (18 k-points) on 4 vCPUs (AMD EPYC).", "HSE06 single point with band energies (14 atoms, 12 k-points, bands at 2 k-points): 22 s on 16 vCPUs (AMD EPYC).", "HSE06 single point, 4 runs (28 atoms, cell with vacuum): from 28 s to 61 s (both of those: 4 k-points) on 16 vCPUs (AMD EPYC), summing to 3.1 min.", "Together these used 7.0 vCPU-hours.", "These runs were for 4 cuts of its faces together."]}}